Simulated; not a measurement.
{"property": "formation energy and charge levels of a defect in a 2D semiconductor or insulator", "host": "monolayer WSe₂ (2H) under 2% biaxial compression", "formula": "WSe2", "defect": "Re on a site of W", "symbol": "Re_W", "series": ["Atoms on a site of W, in monolayer WSe₂ under 2% biaxial compression, with what is put in changing", "Re_W in monolayer WSe₂, with the biaxial strain changing"], "method": "Plane-wave PAW DFT in our DFT code, on a free-standing monolayer that repeats only in its plane, with no symmetry and no vibrations. r²SCAN+rVV10 made 53 rough relaxations in a cell of 48 sites at one k-point, from different sites, remade bonds, random moves and net spins, and from the lowest neutral shapes among 120 relaxations in the learned potential PET-MAD and in another. r²SCAN+rVV10 relaxed the lowest few at each charge in the main cell of 108 sites at Γ, and HSE06, which has no dispersion here, relaxed the lowest few of those, and each charge's shape at the next. r²SCAN+rVV10 also tried HSE06's lowest. rev-vdW-DF2 relaxed only r²SCAN+rVV10's lowest, or failing that HSE06's. Each of these three functionals has its own lattice, which is strained and held. Forces were brought under 0.025 eV/Å. The charges from −2 to +2 were tried. The screened hybrid is a single point on HSE06's structure. It is r²SCAN with a share of exact exchange that follows the sheet's calculated screening, from 7% at short range to 100% at long range. Spin–orbit coupling is only in the values that name it, which are single points with any moment along the normal. Each listed charge's lowest state in the main cell was tested by our DFT code's search for lower electronic states. A charged cell is corrected to a lone defect by our own form of the dielectric-slab correction (after Komsa and others, Phys. Rev. X 4, 031044), with r²SCAN+rVV10's static polarisabilities and the far atoms' potentials.", "lab_check_and_known_error": "This kind missed its lab check for levels, sites and ionisation energies, and passed it for the type of doping. The levels were measured by tunnelling in Mo and W dichalcogenides on substrates, while these sheets are free, and are themselves uncertain by 0.1 to 0.35 eV. With spin–orbit shifts added, HSE06's one-electron levels missed 21 measured depths by 0.30 eV on average (14% of the gap, against a mark of 10%), mostly by being shallower, and ordered 87% of clearly different pairs rightly. Its charge transition levels missed 12 by 0.29 eV (15%), the screened hybrid's by 0.27 (14%), and both ordered only 55% rightly. HSE06 had the measured type of doping in 24 of 26 cases, and the site, shape or spin in 10 of 14, some of them measured on thicker crystals, and two hosts' ionisation energies missed by 3% on average. Before doubtful measurements were set aside those were 25 of 29, 10 of 15 and, for three hosts, 6%. No formation energy was checked against a measurement. In r²SCAN+rVV10, and mostly in Mo and W dichalcogenides, a cell about twice as large moved formation energies and levels by 0.02 eV on average (under 1% of the mean energy or gap), though a shallow carrier's can move by 0.2. In that functional VASP repeated 49 formation energies to 0.02 eV on average (0.7% of their mean size), and 99 levels to under 0.01 eV (0.3% of the gap). In 59 cases from across this kind, a search with three times the starts found an HSE06 state that was over 0.1 eV lower (4% of a typical gap) at 10 of 195 charges, by up to 0.85 eV, though at none in a Mo or W dichalcogenide.", "definitions": "A defect counts as named while its guests stay near their sites and no other atom leaves its own by most of a bond. Other defects of the same atoms, such as swaps, weren't searched in full. Charge transition levels are thermodynamic, between the lowest shapes and spins found at each charge, and include the weakly screened energy of charging a sheet in vacuum. Of the band gaps, only the screened hybrid's and G₀W₀'s have that energy too, so a level just beyond another method's edge (a negative depth) can be inside a free sheet's gap. The screened hybrid's depths can be a few tenths of an eV too large, as its gap is mostly wider than G₀W₀'s and lacks spin–orbit coupling. A substrate or a dielectric would narrow the gap, and make donors and acceptors shallower. A carrier spreads over the cell if its mean weight on the outer half of the atoms is over 60% of that on all. A charge that is only such a carrier isn't counted, and a method that doesn't hold a charge has no value for its levels. A defect that is positive at mid-gap acts as a donor, and one that is negative as an acceptor, while a neutral one may still be a deep trap. There two charges are given where a level lies within 0.1 eV, and a neutral defect's spread carrier counts as given up. The screening length is 2π times the in-plane polarisability. One-electron levels are Kohn–Sham eigenvalues above that method's valence band, aligned by the far atoms with no charge correction. They're among the ten bands on either side of the last filled one, less those that spread over the cell. Without spin or spin–orbit coupling each holds two electrons. HSE06's solid reservoirs have r²SCAN+rVV10's cells, which are scaled to its own minimum unless they hold layers, chains or molecules. In a limit that is rich in one of the host's elements, the monolayer sets the other's, and no further compound is considered. A method in which the monolayer is unstable against its elements has no such limits. Heights count from the bent sheet, and nearest atoms are in Å from the defect's middle, with z along the normal. Moments are Hirshfeld's. A small v is a vacancy.", "notes": ["HSE06 suits metals poorly, so its formation energies that rest on metallic Re are less sure, though the levels don't rest on that. In HSE06, r²SCAN+rVV10 and rev-vdW-DF2 that metal has a cohesion of about 6.8, 8.0 and 8.1 eV an atom.", "At the charge +2, r²SCAN+rVV10 didn't hold a further hole at the defect.", "At the charge -2, r²SCAN+rVV10 didn't hold a further electron at the defect."], "host_values": {"lattice_constants_Å": {"HSE06": [3.221], "r²SCAN+rVV10": [3.233], "rev-vdW-DF2": [3.238]}, "bonds_in_HSE06_Å": {"W–Se": [2.51]}, "band_gap_eV": {"HSE06": 2.15, "screened hybrid": 2.67, "r²SCAN+rVV10": 1.77, "rev-vdW-DF2": 1.55, "r²SCAN+rVV10 with spin–orbit coupling": 1.42}, "valence_band_from_the_vacuum_eV": {"HSE06": -5.4, "screened hybrid": -5.7, "r²SCAN+rVV10": -5.26, "rev-vdW-DF2": -5.24, "r²SCAN+rVV10 with spin–orbit coupling": -5.03}, "static_screening_length_in_r²SCAN+rVV10_Å": 43.5, "formation_energy_eV_per_formula_unit": {"HSE06": -1.9, "r²SCAN+rVV10": -1.58, "rev-vdW-DF2": -1.44}}, "formation_energy_when_neutral_eV": {"from hcp Re and bcc W": {"HSE06": 1.52, "r²SCAN+rVV10": 1.56, "rev-vdW-DF2": 1.52}, "on the two limits": "They are lower bounds, since a guest's own compounds with the host's elements may form first, which can raise them by several eV.", "W-rich, with Re from hcp Re": {"HSE06": 1.52, "r²SCAN+rVV10": 1.56, "rev-vdW-DF2": 1.52}, "Se-rich, with Re from hcp Re": {"HSE06": -0.39, "r²SCAN+rVV10": -0.03, "rev-vdW-DF2": 0.08}}, "charge_with_the_Fermi_level_at_mid_gap": {"HSE06": "+1", "screened hybrid": "+1", "r²SCAN+rVV10": "+1", "rev-vdW-DF2": "+1"}, "charges_stable_within_the_gap": {"HSE06": [1, 0, -1], "screened hybrid": [1, 0, -1]}, "charge_transition_levels": [{"transition": "(+1/0)", "from_the_vacuum_eV": {"HSE06": -4.11, "screened hybrid": -4.15, "r²SCAN+rVV10": -4.18, "rev-vdW-DF2": -4.26, "r²SCAN+rVV10 with spin–orbit coupling": -4.19}, "above_the_valence_band_eV": {"HSE06": 1.29, "screened hybrid": 1.55, "r²SCAN+rVV10": 1.09, "rev-vdW-DF2": 0.98, "r²SCAN+rVV10 with spin–orbit coupling": 0.83}, "below_the_conduction_band_eV": {"HSE06": 0.86, "screened hybrid": 1.12, "r²SCAN+rVV10": 0.68, "rev-vdW-DF2": 0.57, "r²SCAN+rVV10 with spin–orbit coupling": 0.59}}, {"transition": "(0/-1)", "from_the_vacuum_eV": {"HSE06": -3.4, "screened hybrid": -3.43, "r²SCAN+rVV10": -3.5, "rev-vdW-DF2": -3.64, "r²SCAN+rVV10 with spin–orbit coupling": -3.51}, "above_the_valence_band_eV": {"HSE06": 2.0, "screened hybrid": 2.27, "r²SCAN+rVV10": 1.77, "rev-vdW-DF2": 1.59, "r²SCAN+rVV10 with spin–orbit coupling": 1.52}, "below_the_conduction_band_eV": {"HSE06": 0.15, "screened hybrid": 0.4, "r²SCAN+rVV10": 0.0, "rev-vdW-DF2": -0.05, "r²SCAN+rVV10 with spin–orbit coupling": -0.1}}], "agreement_of_the_methods": "HSE06, r²SCAN+rVV10 and rev-vdW-DF2 agree on the sign of the formation energy from the elements, and span 0.04 eV, or 3% of the largest. HSE06, screened hybrid, r²SCAN+rVV10 and rev-vdW-DF2 agree on its charge at mid-gap. From the vacuum, the 4 functionals' (+1/0) levels span 0.15 eV, or 7% of HSE06's gap. From the vacuum, the 4 functionals' (0/-1) levels span 0.24 eV, or 11% of HSE06's gap.", "states": [{"charge": 1, "method": "HSE06", "net_spin_μB": 0, "structure": "One Re lies on a site of W, with 6 Se at 2.49 Å and 6 W at 3.22 Å.", "Bader_charges_e": ["Re +0.62"], "one_electron_levels_in_the_gap_eV": {"HSE06": ["1.93: empty, 42% on W, 40% on Se, 18% on Re", "2.01 (×2): empty, 48% on Se, 39% on W, 13% on Re"], "r²SCAN+rVV10 with spin–orbit coupling": ["1.26 (×4): empty"]}, "charge_correction_eV": 0.77, "nearest_atoms": ["Re 0.00 0.00 0.00", "Se -1.60 -0.92 1.67", "Se -1.60 -0.92 -1.67", "Se 0.00 1.84 1.67", "Se 0.00 1.84 -1.67", "Se 1.60 -0.92 1.67", "Se 1.60 -0.92 -1.67", "W 1.61 2.79 0.00", "W -3.22 0.00 0.00", "W -1.61 -2.78 0.00", "W -1.61 2.79 0.00", "W 1.61 -2.79 0.00", "W 3.22 0.00 0.00"]}, {"charge": 0, "method": "HSE06", "net_spin_μB": 1, "structure": "One Re lies 0.16 Å sideways from a site of W, with 6 Se at 2.46 (×2) and 2.51 (×4) Å and 6 W at 3.07 (×2), 3.21 (×2) and 3.42 (×2) Å.", "largest_moments_μB": ["Re 0.44", "W 0.16", "W 0.15"], "Bader_charges_e": ["Re +0.66"], "one_electron_levels_in_the_gap_eV": {"HSE06": ["1.16: up, filled, 39% on W, 37% on Se, 24% on Re", "2.00: down, empty, 46% on Se, 41% on W, 13% on Re"], "r²SCAN+rVV10 with spin–orbit coupling": ["0.97: filled", "1.32: empty"]}, "nearest_atoms": ["Re 0.00 0.00 0.00", "Se -0.17 1.89 1.64", "Se -0.17 1.89 -1.64", "Se -1.72 -0.80 1.64", "Se -1.72 -0.80 -1.64", "Se 1.51 -0.87 1.73", "Se 1.51 -0.87 -1.73", "W 1.49 -2.69 0.00", "W 3.07 0.06 0.00", "W 1.46 2.86 0.00", "W -1.75 -2.69 0.00", "W -3.41 0.12 0.00", "W -1.81 2.90 0.00"]}, {"charge": -1, "method": "HSE06", "net_spin_μB": 0, "structure": "One Re lies 0.31 Å sideways from a site of W, with 6 Se at 2.44 (×2) and 2.53 (×4) Å and 6 W at 2.92 (×2), 3.21 (×2) and 3.60 (×2) Å.", "Bader_charges_e": ["Re +0.61"], "one_electron_levels_in_the_gap_eV": {"HSE06": ["0.11: filled, 59% on W, 31% on Se, 11% on Re", "1.21: filled, 39% on W, 37% on Se, 24% on Re"], "r²SCAN+rVV10 with spin–orbit coupling": ["0.96 (×2): filled"]}, "charge_correction_eV": 0.77, "nearest_atoms": ["Re 0.00 0.00 0.00", "Se -0.33 1.93 -1.61", "Se -1.83 -0.68 1.61", "Se -1.84 -0.68 -1.61", "Se -0.33 1.93 1.61", "Se 1.42 -0.82 1.80", "Se 1.42 -0.82 -1.80", "W 2.92 0.10 0.00", "W 1.38 -2.58 0.00", "W 1.32 2.92 0.00", "W -1.87 -2.61 0.00", "W -1.99 3.00 0.00", "W -3.59 0.22 0.00"], "next_states_found": [{"higher_by_eV": {"HSE06": 0.29}, "net_spin_μB": 2, "structure": "One Re lies 0.18 Å sideways from a site of W, with 6 Se at 2.49 (×4) and 2.53 (×2) Å and 6 W at 3.05, 3.07, 3.20, 3.28 and 3.45 (×2) Å."}, {"higher_by_eV": {"HSE06": 0.34}, "net_spin_μB": 0, "structure": "One Re lies 0.20 Å sideways from a site of W, with 6 Se at 2.49 (×4) and 2.53 (×2) Å and 6 W at 3.03, 3.05, 3.20, 3.26 and 3.46 (×2) Å. Its moments are opposed (a broken-symmetry state), so this isn't a true gap between multiplets."}]}], "run_times": ["r²SCAN+rVV10 single point in our DFT code (48 atoms): 22 s on 4 vCPUs (AMD EPYC).", "r²SCAN+rVV10 rough relaxations of the search, up to eight in turn, in our DFT code, 15 runs (48 atoms): 71 to 2,242 s each on 4 vCPUs (AMD EPYC, Intel Xeon).", "relaxations with a learned potential, and not DFT (48 atoms): 5 s on one shared H100.", "relaxations with the learned potential PET-MAD, and not DFT (48 atoms): 115 s on 16 vCPUs (AMD EPYC).", "r²SCAN+rVV10 single point in our DFT code, 5 runs (108 atoms): 86 to 133 s each on 16 vCPUs (AMD EPYC, Intel Xeon, Intel Xeon 6975P-C).", "r²SCAN+rVV10 relaxation in our DFT code, 7 runs (108 atoms): 55 to 361 s each on 16 vCPUs (AMD EPYC, Intel Xeon, Intel Xeon 6975P-C).", "HSE06 single point in our DFT code (108 atoms): 206 s on 16 vCPUs (Intel Xeon).", "HSE06 relaxation in our DFT code, 9 runs (108 atoms): 15 to 25 s each on one H100.", "HSE06 search for a lower electronic state in our DFT code, 3 runs (108 atoms): 49 to 73 s each on one H100.", "r²SCAN+rVV10 search for a lower electronic state in our DFT code, 3 runs (108 atoms): 182 to 1,170 s each on 16 vCPUs (AMD EPYC, Intel Xeon).", "screened hybrid single point in our DFT code (108 atoms): 26 s on one H100.", "screened hybrid single point with a search for a lower electronic state in our DFT code, 3 runs (108 atoms): 49 to 96 s each on one H100.", "rev-vdW-DF2 single point in our DFT code (108 atoms): 39 s on 16 vCPUs (Intel Xeon).", "rev-vdW-DF2 relaxation with a search for a lower electronic state in our DFT code, 3 runs (108 atoms): 71 to 369 s each on 16 vCPUs (AMD EPYC).", "r²SCAN+rVV10 spin–orbit single point in our DFT code (108 atoms): 21 s on one H100.", "r²SCAN+rVV10 spin–orbit single point with a search for a lower electronic state in our DFT code, 3 runs (108 atoms): 20 to 36 s each on one H100."]}